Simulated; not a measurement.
{"formula": "Nb3VMn2", "space_group": "P4/mmm", "property": "orbital make-up of the electronic states", "method": {"name": "r²SCAN, with Löwdin's projections of the states", "program": "our DFT code", "known_error": "In our tests on 61 crystals, our DFT code and VASP agreed within 0.05 eV on a centre and 1 point on a share nine times in ten, but another choice of orbitals often changes a share by 10 to 60% of itself, and typically moves a centre by 0.1 eV, or by 0.3 for an early metal's d and 0.7 for a metal's p."}, "notes": ["Our DFT code projects the states on free atoms' orbitals, made orthogonal by Löwdin's method, and our own script averages over energy, so counts and shares are approximate.", "A shell's centre is the mean energy of the middle 80% of its filled states, over all its element's atoms, and its marks are the means around their 10% and 90% points. Its count includes its share of the bonds, so a formally empty shell has one too.", "Energies are from the Fermi level, and states are counted down to −12 eV, or −17 for Nb 4d and V 3d. A shell may have gaps between its marks, so its centre is a mean and needn't be a level. Weight in a distant band can pull a mark far out, and the centre too.", "Densities of states are of both spins, and are converged to about 5%, except beside narrow peaks and in dips. Those at the Fermi level are averaged over about 0.1 eV, so beside a steep edge they take in its tail.", "The rest of the states lies in shells that aren't named, such as most elements' outer s, or in no orbital, as between the atoms. Most metals' empty p shells aren't projected on, so their neighbours' counts and shares take in part of that weight."], "structure": {"cell": {"a": 3.072, "c": 9.34}, "sites": [["Nb", "1a", 0, 0, 0], ["Nb", "2g", 0, 0, 0.326], ["V", "1d", 0.5, 0.5, 0.5], ["Mn", "2h", 0.5, 0.5, 0.1619]], "relaxed_in": "r²SCAN", "starting_structure": "a calculated one from the Alexandria database"}, "values": {"filled_shells": {"Nb 4d": {"electrons_per_atom": 4.3, "centre_eV": -2.38, "lower_mark_eV": -4.0, "upper_mark_eV": -0.8}, "V 3d": {"electrons_per_atom": 3.9, "centre_eV": -1.37, "lower_mark_eV": -3.2, "upper_mark_eV": -0.3}, "Mn 3d": {"electrons_per_atom": 5.9, "centre_eV": -1.78, "lower_mark_eV": -3.4, "upper_mark_eV": -0.7}}, "states_at_the_fermi_level_per_eV_per_atom": 0.56, "mean_states_per_eV_per_atom_in_ranges_from_the_fermi_level": {"−1.5 to 0 eV": 1.35, "−0.3 to 0 eV": 0.64, "0 to 0.3 eV": 0.62, "0 to 1.5 eV": 1.0}, "shares_at_the_fermi_level_percent": {"V 3d": 30, "Mn 3d": 27, "Nb 4d": 25, "the rest": 18}, "states_at_the_fermi_level_per_eV_per_atom_of_its_element": {"Nb 4d": 0.28, "V 3d": 1.0, "Mn 3d": 0.44}}, "ground_state": {"method": "r²SCAN", "program": "our DFT code", "energy_above_hull_meV_per_atom": 111, "magnetic_order": "none"}, "notes_on_the_results": {"notes": ["Within 1.5 eV of the Fermi level the density of states, per eV and atom and averaged over about 0.1 eV, is highest (2.08) at −1.10 eV. Within 1.5 eV of the Fermi level it is lowest (0.43) at +0.55 eV."]}, "run_times": {"this_property": ["Our DFT code, r²SCAN single point with density of states (6 atoms, 576 k-points, 3,087-point k-mesh for the density of states): 33 s on 4 vCPUs (AMD EPYC)."]}}